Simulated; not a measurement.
{"material": "amorphous Si₆₃Al₃₇ oxynitride with 43% N", "family": "silicate glasses and oxynitrides", "design": {"base": "Si", "second": "Al", "second_percent": 37, "third": null, "third_percent": 0, "fourth": null, "fourth_percent": 0, "nitrogen": 43}, "nominal_atomic_percent": {"Al": 14.84, "N": 25.76, "O": 34.14, "Si": 25.26}, "method": "One cell of this glass, which learned potentials quenched from the melt and DFT then relaxed. One cell's values scatter about the glass's. Springs kept the hot anions from pairing. So fast a quench leaves more disorder than a real glass has, and the composition may really crystallise or unmix. VASP then calculated the cells in r²SCAN+rVV10 at one k-point, without spin. A cell counts as relaxed if no force is over 0.15 eV/Å. A learned potential proposes how the ions follow a strain or a field, and directions in which it slides are pinned. That can leave one cell's modulus a fifth too high. The moduli are Voigt's averages, an upper bound. Neighbours are counted within 1.32 times the cation's usual distance to its three nearest anions, and their means are over the cations. The mean bond length averages each kind of bond's median. The formation energy is from the elements' crystals and molecules, whose runs had their own cutoff and k-meshes, with no correction. The electrons' responses are plain r²SCAN's. The spectrum is of independent electrons on a finer mesh, with the empty bands raised by HSE06's shift. Tauc's line is fitted where α is 30,000 to 200,000 per cm, and no gap is given where it ends well below the cells' lowest transitions. The index is at 633 nm, from ε∞ in a finite field, with that spectrum's dispersion.", "check_against_measurements": {"summary": "Against measurements on dense films and bulk glasses of oxides and oxynitrides, this method's mean error, and its root-mean-square error in a change, were: density 1% low and 5% (45 cases); Young's modulus 18% low and 21% (29 cases); index 1% high and 3% (34 cases); dielectric constant κ 3% low and 37% (76 cases); Tauc gap 13% low and 23% (31 cases, and 1 with no value). Over amorphous materials of all sorts, they were 1% high and 2% for 50 bond lengths, and 1% high and 13% for 53 coordination numbers. No formation energy or thermal conductivity was compared.", "properties": {"density": {"bar": "met", "least_change_taken_as_resolved": "12%"}, "Young's modulus": {"bar": "missed, with an error in a change of 21% (23% among films), against a bar of 11% and 64% for predicting no change", "least_change_taken_as_resolved": "26%"}, "refractive index": {"bar": "missed, with an error in a change of 4.1% among films, against a bar of 3.5% and 19% for predicting no change", "least_change_taken_as_resolved": "7%"}, "dielectric constant κ": {"bar": "missed, with an error in a change of 37% (45% among films), against a bar of 15% and 90% for predicting no change", "least_change_taken_as_resolved": "45%"}, "Tauc gap": {"bar": "missed, with an error in a change of 23%, against a bar of 9% and 39% for predicting no change", "least_change_taken_as_resolved": "26%"}, "mean bond length": {"bar": "missed, with an error in a change of 2.7% among films, against a bar of 2% and 22% for predicting no change", "least_change_taken_as_resolved": "4%"}, "mean coordination number": {"bar": "missed, with an error in a change of 13% (15% among films), against a bar of 10% and 69% for predicting no change", "least_change_taken_as_resolved": "17%"}}}, "atoms_in_the_cell": {"Al": 14, "N": 26, "O": 34, "Si": 26}, "density_g_per_cm3": 2.931, "youngs_modulus_gpa": 189.526, "mean_coordination": 4.125, "mean_bond_length_angstrom": 1.742, "formation_energy_ev_per_atom": -2.149, "static_dielectric_constant": 6.933, "refractive_index": 1.793, "tauc_gap_ev": 5.215, "bulk_modulus_gpa": 127.612, "shear_modulus_gpa": 75.661, "electronic_dielectric_constant": 3.15, "hse06_gap_between_levels_at_gamma_ev": 4.489, "failures": [], "structure_from_the_learned_potential": {"cubic_cell_side_angstrom": 10.456, "positions_angstrom": {"Al": [[9.954, 9.667, 5.082], [6.436, 2.509, 9.531], [0.951, 1.377, 4.667], [4.975, 3.178, 6.514], [7.58, 3.565, 2.584], [9.991, 1.838, 1.462], [1.438, 8.062, 10.266], [6.031, 5.699, 5.756], [6.558, 0.615, 3.407], [7.287, 8.248, 8.258], [4.619, 1.975, 2.039], [9.79, 1.411, 7.523], [4.826, 9.437, 3.24], [1.741, 3.074, 6.726]], "N": [[4.903, 1.236, 6.268], [3.244, 4.222, 7.175], [1.165, 8.212, 8.513], [9.518, 10.342, 8.575], [7.737, 8.857, 10.132], [5.66, 7.443, 0.75], [4.673, 6.741, 6.374], [6.086, 9.274, 7.263], [9.817, 0.944, 5.622], [6.479, 4.955, 1.854], [8.586, 3.309, 4.199], [0.357, 2.109, 3.071], [3.279, 9.193, 6.495], [8.91, 7.827, 7.536], [6.025, 9.406, 4.647], [4.686, 4.527, 5.025], [7.741, 3.801, 9.276], [3.301, 8.81, 2.683], [4.57, 5.189, 9.996], [4.125, 8.045, 8.847], [7.492, 6.751, 5.491], [8.327, 2.451, 7.024], [0.862, 1.66, 0.225], [0.72, 2.46, 8.015], [1.331, 7.45, 3.215], [3.994, 3.716, 2.31]], "O": [[6.207, 7.329, 3.381], [8.626, 8.884, 4.317], [3.482, 0.425, 8.427], [3.907, 6.183, 2.823], [2.374, 5.323, 4.606], [2.604, 3.456, 9.702], [5.038, 2.969, 8.421], [6.482, 4.275, 6.766], [3.339, 1.139, 1.227], [6.368, 9.725, 2.093], [7.211, 1.022, 5.075], [0.164, 4.979, 3.3], [8.936, 5.136, 7.142], [8.89, 0.583, 0.925], [6.626, 2.115, 2.555], [6.39, 6.794, 8.647], [0.472, 9.026, 6.432], [4.75, 0.758, 3.357], [1.112, 10.015, 4.303], [0.786, 3.278, 5.251], [1.083, 10.054, 1.852], [8.785, 6.019, 10.3], [10.252, 6.551, 5.359], [7.184, 0.966, 9.461], [5.414, 2.814, 0.494], [0.058, 4.148, 9.974], [8.865, 3.461, 1.293], [5.126, 9.992, 10.343], [2.125, 6.718, 6.542], [2.442, 6.998, 0.732], [2.437, 9.643, 10.344], [10.266, 8.147, 0.4], [2.3, 1.4, 6.018], [8.13, 7.27, 1.885]], "Si": [[1.064, 2.905, 9.581], [6.067, 0.019, 6.004], [2.831, 7.228, 2.261], [3.456, 0.46, 6.774], [1.901, 8.247, 6.998], [0.838, 6.161, 4.18], [3.362, 5.667, 6.102], [3.808, 4.748, 3.601], [4.652, 8.247, 7.16], [8.947, 4.391, 10.309], [8.491, 2.065, 5.4], [10.145, 8.874, 7.987], [5.047, 4.34, 1.052], [1.95, 0.549, 0.817], [3.831, 9.652, 9.445], [5.124, 6.802, 9.67], [8.447, 0.073, 9.918], [10.288, 3.488, 3.874], [7.916, 3.963, 7.597], [8.936, 6.563, 6.376], [6.609, 6.629, 1.963], [7.189, 8.102, 4.496], [6.238, 9.061, 0.608], [3.835, 4.042, 8.877], [8.822, 7.526, 0.44], [1.683, 9.154, 3.06]]}}, "structure_relaxed_by_dft": {"cubic_cell_side_angstrom": 10.453, "positions_angstrom": {"Al": [[9.964, 9.674, 5.076], [6.425, 2.505, 9.54], [0.963, 1.392, 4.667], [4.977, 3.176, 6.526], [7.571, 3.571, 2.594], [9.986, 1.835, 1.469], [1.426, 8.063, 10.26], [6.036, 5.685, 5.74], [6.551, 0.612, 3.401], [7.29, 8.244, 8.259], [4.61, 1.957, 2.043], [9.789, 1.41, 7.521], [4.85, 9.393, 3.249], [1.741, 3.089, 6.723]], "N": [[4.913, 1.24, 6.277], [3.241, 4.23, 7.187], [1.164, 8.198, 8.506], [9.515, 10.334, 8.572], [7.735, 8.851, 10.129], [5.647, 7.452, 0.749], [4.687, 6.75, 6.341], [6.098, 9.273, 7.26], [9.822, 0.957, 5.618], [6.459, 4.959, 1.866], [8.586, 3.322, 4.203], [0.356, 2.114, 3.072], [3.285, 9.193, 6.482], [8.902, 7.823, 7.523], [6.05, 9.419, 4.65], [4.67, 4.528, 5.033], [7.728, 3.804, 9.286], [3.31, 8.803, 2.675], [4.56, 5.19, 10.0], [4.119, 8.04, 8.834], [7.503, 6.726, 5.454], [8.317, 2.445, 7.03], [0.846, 1.647, 0.215], [0.724, 2.458, 8.009], [1.331, 7.454, 3.219], [3.982, 3.695, 2.326]], "O": [[6.179, 7.369, 3.37], [8.639, 8.88, 4.32], [3.466, 0.421, 8.42], [3.897, 6.17, 2.808], [2.371, 5.322, 4.598], [2.605, 3.439, 9.711], [5.035, 2.966, 8.425], [6.48, 4.272, 6.765], [3.336, 1.139, 1.205], [6.382, 9.724, 2.086], [7.214, 1.033, 5.07], [0.166, 4.985, 3.285], [8.938, 5.128, 7.147], [8.889, 0.573, 0.938], [6.614, 2.122, 2.564], [6.385, 6.795, 8.646], [0.475, 9.021, 6.428], [4.742, 0.73, 3.347], [1.133, 10.028, 4.307], [0.796, 3.287, 5.243], [1.086, 10.053, 1.857], [8.79, 6.017, 10.304], [10.263, 6.53, 5.373], [7.188, 0.967, 9.468], [5.401, 2.81, 0.5], [0.056, 4.146, 9.972], [8.859, 3.462, 1.302], [5.123, 9.991, 10.326], [2.144, 6.72, 6.532], [2.43, 6.994, 0.723], [2.429, 9.632, 10.341], [10.253, 8.158, 0.398], [2.312, 1.418, 6.012], [8.118, 7.267, 1.889]], "Si": [[1.061, 2.9, 9.578], [6.08, 0.028, 6.009], [2.827, 7.227, 2.253], [3.462, 0.462, 6.766], [1.908, 8.246, 6.994], [0.838, 6.163, 4.176], [3.38, 5.664, 6.095], [3.796, 4.743, 3.602], [4.664, 8.244, 7.148], [8.941, 4.388, 10.313], [8.49, 2.075, 5.402], [10.143, 8.861, 7.981], [5.024, 4.333, 1.068], [1.943, 0.546, 0.811], [3.821, 9.644, 9.438], [5.117, 6.803, 9.669], [8.451, 0.067, 9.921], [10.284, 3.497, 3.869], [7.912, 3.958, 7.605], [8.935, 6.55, 6.37], [6.586, 6.636, 1.963], [7.196, 8.103, 4.494], [6.233, 9.067, 0.604], [3.828, 4.039, 8.883], [8.814, 7.524, 0.445], [1.694, 9.158, 3.065]]}}, "run_times": ["melt and quench on the learned potential PET-MAD-S 1.6 (with VASP's single points, to correct its pressure), 6 runs (97 to 105 atoms): 5,355 to 7,822 s each on 4 vCPUs (AMD EPYC).", "r²SCAN+rVV10 relaxation in VASP, 6 runs (97 to 105 atoms): 153 to 787 s each on 16 vCPUs (AMD EPYC, Intel Xeon).", "r²SCAN response to a field in VASP, 4 runs (97 to 105 atoms): 560 to 1,214 s each on 16 vCPUs (AMD EPYC).", "r²SCAN+rVV10 force constants in VASP, 4 runs (97 to 105 atoms): 320 to 620 s each on 16 vCPUs (AMD EPYC, Intel Xeon).", "r²SCAN+rVV10 elastic constants in VASP, 6 runs (97 to 105 atoms): 544 to 832 s each on 16 vCPUs (AMD EPYC, Intel Xeon).", "HSE06 levels in VASP, 4 runs (97 to 105 atoms): 96 to 132 s each on 16 vCPUs (AMD EPYC).", "r²SCAN optical spectrum in VASP, 4 runs (97 to 105 atoms): 319 to 466 s each on 16 vCPUs (AMD EPYC, Intel Xeon)."]}